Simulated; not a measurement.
{"formula": "Sc5Pd6In", "space_group": "Immm", "property": "Bader charges", "method": {"name": "r²SCAN, with Bader's analysis of the density", "program": "our DFT code", "known_error": "In our tests on over 100 crystals, our DFT code's and VASP's mean charges of an element differed by 0.01 e in the median, and by about 0.3 e at most, in perchlorates, where our DFT code's match a calculation with all the electrons."}, "notes": ["Sites are numbered by element in the order of the structure's list, and are given only where an element's atoms differ by 0.05 e or more.", "A Bader charge is not an oxidation state: in a salt it's usually smaller, and in an alloy it also counts how the atoms share the space.", "Our own script averages the atoms' charges, and gives any maximum of the density on a bond between two like atoms of a non-metal or metalloid to those atoms.", "Electrons between the atoms, as in an electride, count as an atom's unless the density has a maximum there."], "values": {"mean_charges_e": {"Sc": 1.61, "Pd": -1.38, "In": 0.2}, "charges_of_unlike_sites_e": {"Pd1": -1.31, "Pd2": -1.41}, "mean_basin_volumes_Å3": {"Sc": 10.7, "Pd": 23.4, "In": 19.4}}, "structure": {"cell": {"a": 4.649, "b": 6.596, "c": 13.891}, "sites": [["Sc", "2a", 0, 0, 0], ["Sc", "4i", 0, 0, 0.3403], ["Sc", "4j", 0.5, 0, 0.1692], ["Pd", "4h", 0, 0.2688, 0.5], ["Pd", "8l", 0, 0.2425, 0.1714], ["In", "2d", 0.5, 0, 0.5]], "relaxed_in": "r²SCAN", "starting_structure": "a calculated one from the Alexandria database"}, "ground_state": {"method": "r²SCAN", "program": "our DFT code", "energy_above_hull_meV_per_atom": 7, "magnetic_order": "none"}, "run_times": {"this_property": ["Our DFT code, r²SCAN single point with Bader charges (12 atoms, 432 k-points): 11 s on 16 vCPUs (AMD EPYC)."]}}